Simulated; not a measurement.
{"material": "ScAu on SiGe(110)", "family": "metallic compounds on silicon and germanium", "design": {"semiconductor": "SiGe", "face": "(110)", "contact": "ScAu"}, "name": "ScAu on SiGe(110)", "semiconductor": "SiGe", "semiconductor_face": "(110)", "contact": "ScAu", "contact_structure": "relaxed from COD 1510291", "contact_space_group": "Pm-3m", "spin": "none, so any magnetic order is left out", "terminating_element": null, "segregated_element": null, "method": "Periodic cells of alternating semiconductor and contact, each with two interfaces and its own orientation of the contact, which takes the strain. The learned potential PET-MAD chose each cell's endings and arrangement. Our DFT code then relaxed all but the semiconductor's middle in r²SCAN (PAW, 480 eV). A barrier joins r²SCAN's Fermi level to the bulk's HSE06 band edges through the electrostatic potential in that middle, with spin–orbit coupling in the valence edge. It and the interface energy are means of the cell's two interfaces. The interface energy is against the bulk semiconductor and the strained contact, whose strain energy is the learned potential's, at the chemical potentials given, which are in the middle of any range that is left free, and against the pure element for any added atoms. That with no reservoir has each cell at the potentials that favour it least, of those that the two crystals allow. A relaxation has settled once its forces are under 0.12 eV/Å and the next step promises under 0.03 eV, or once they are under 0.35 eV/Å and two steps have gained under 0.03 eV.", "check_against_measurements": {"summary": "This method failed its comparison with measurements on such contacts. Against published barriers of 12 compound contacts on Si and Ge, half of them sputtered nitrides and most with one reading, it was 0.30 eV off (root mean square). The difference between two contacts was 0.36 eV off, which is worse than the 0.26 eV of predicting none, and had the right sign in only 7 of 18 pairs that differ by 0.2 eV or more. Three of the nitrides, including the worst miss, had an amorphous layer at the interface, which the calculation lacks, but it fails without them too. SiGe and interface energies are unchecked. So these values are this method's, and aren't known to be a real contact's.", "properties": {}}, "notes": ["every interface is clean and at 0 K; the search lets the outer 3 to 4 Å of each crystal mix, which for a reactive metal can take up most or all of the contact, as that may be only 11 Å thick", "the search is short and can miss the lowest arrangement, and the barriers have no image lowering or band bending", "the k-mesh is shifted to leave out the zone's centre, so states at a band's very edge aren't sampled; a negative barrier means that the Fermi level lies in the band, and its size is rough", "VASP supplied the band edges' small steps from the k-mesh to the true extrema, and the spin–orbit shift", "SiGe is an ordered crystal, which stands for the alloy with equal parts"], "caution": "Some of these results are doubtful; see the notes after them.", "electron_barrier_eV": 0.49, "hole_barrier_eV": 0.54, "hse06_band_gap_eV": 1.03, "interface_energy_J_per_m2": 0.15, "interface_energy_with_no_reservoir_J_per_m2": 0.8, "values_are": "means over the cells", "cells_without_a_result": 0, "barrier_standard_error_eV": 0.08, "barrier_standard_error_is": "from the difference between a cell's two interfaces", "chemical_potentials_against_the_elements_eV": {"Si": 0.01, "Ge": 0.01, "Sc": -0.88, "Au": -0.88}, "cells": [{"contact_face": "(110)", "contact_strains_percent": [-5.4, -5.4], "area_angstrom2": 43.5, "formula": "Au15Ge26Sc19Si25", "electron_barrier_eV": 0.56, "hole_barrier_eV": 0.47, "interface_energy_J_per_m2": -0.33, "rough_electron_barriers_at_the_semiconductors_upper_and_lower_faces_from_the_field_in_its_middle_eV": [0.46, 0.66], "depth_of_the_deepest_atom_whose_bonding_differs_from_the_bulks_angstrom": 4.0, "k_mesh": [6, 4, 1], "largest_force_eV_per_angstrom": 0.111, "relaxation_settled": true, "thickest_mixed_layer_angstrom": 2.8, "contact_atoms": 34, "contact_atoms_over_3.6_angstrom_from_the_semiconductors": 14, "structure_from_the_learned_potential": {"lattice_angstrom": [[0.0, 5.545, 0.0], [-7.841, 0.0, 0.0], [1.491, -2.016, 39.807]], "species": ["Sc", "Sc", "Sc", "Au", "Au", "Au", "Au", "Au", "Sc", "Ge", "Sc", "Sc", "Si", "Si", "Ge", "Ge", "Ge", "Si", "Ge", "Si", "Si", "Si", "Ge", "Ge", "Si", "Si", "Ge", "Ge", "Si", "Si", "Ge", "Ge", "Si", "Si", "Ge", "Ge", "Si", "Si", "Ge", "Ge", "Si", "Si", "Ge", "Ge", "Si", "Si", "Ge", "Ge", "Si", "Si", "Ge", "Ge", "Ge", "Ge", "Si", "Si", "Si", "Ge", "Ge", "Si", "Sc", "Sc", "Sc", "Sc", "Au", "Ge", "Si", "Au", "Au", "Au", "Sc", "Sc", "Sc", "Sc", "Au", "Sc", "Au", "Sc", "Au", "Sc", "Au", "Sc", "Au", "Sc", "Au"], "cartesian_positions_angstrom": [[-4.573, 3.054, -16.966], [-1.937, 4.753, -17.05], [-7.187, 1.248, -16.95], [-2.028, 1.943, -16.381], [-7.108, 4.049, -16.308], [-4.583, 0.294, -16.278], [-3.172, 3.972, -14.614], [-5.699, 2.236, -14.459], [-0.537, 2.847, -14.054], [-0.813, 5.681, -14.58], [-6.027, 5.076, -13.748], [-3.235, 1.13, -13.688], [-5.89, 2.694, -11.952], [-7.802, 4.149, -11.741], [-2.011, 2.785, -11.775], [-3.98, 4.323, -11.866], [-5.861, 1.395, -9.863], [-7.821, 5.532, -9.853], [-1.953, 1.37, -9.768], [-3.916, 5.545, -9.8], [-5.886, 2.774, -7.879], [-1.947, 2.773, -7.83], [-7.832, 4.172, -7.853], [-3.918, 4.151, -7.847], [-3.922, -0.003, -5.886], [0.006, 0.002, -5.884], [-5.878, 1.393, -5.9], [-1.956, 1.383, -5.876], [-1.96, 2.772, -3.921], [-5.881, 2.772, -3.921], [-3.921, 4.158, -3.921], [0.0, 4.158, -3.921], [0.0, 0.0, -1.96], [-3.921, 0.0, -1.96], [-1.96, 1.386, -1.96], [-5.881, 1.386, -1.96], [-5.881, 2.772, 0.0], [-1.96, 2.772, 0.0], [0.0, 4.158, 0.0], [-3.921, 4.158, 0.0], [-3.921, 0.0, 1.96], [0.0, 0.0, 1.96], [-5.881, 1.386, 1.96], [-1.96, 1.386, 1.96], [-1.96, 2.772, 3.921], [-5.881, 2.772, 3.921], [-3.921, 4.158, 3.921], [0.0, 4.158, 3.921], [-0.0, 0.011, 5.877], [-3.926, 0.009, 5.866], [-1.969, 1.387, 5.883], [-5.881, 1.392, 5.911], [-7.828, 4.197, 7.828], [-3.936, 4.201, 7.835], [-5.932, 2.755, 7.915], [-1.914, 2.765, 7.859], [-4.07, 0.149, 9.836], [-1.664, 1.404, 9.839], [-6.194, 1.518, 10.025], [-0.08, 5.143, 10.034], [-3.771, 2.992, 10.322], [-5.778, 4.924, 11.985], [-0.542, 3.089, 12.074], [-2.816, 0.577, 12.253], [-5.603, 2.11, 12.729], [-3.194, 3.485, 12.919], [-0.322, 0.218, 13.074], [-6.96, 3.903, 14.58], [-1.717, 1.906, 14.655], [-4.406, 0.028, 14.592], [-6.936, 1.13, 15.33], [-1.754, 4.669, 15.274], [-4.384, 2.808, 15.338], [-1.746, 1.926, 17.523], [-1.765, -0.846, 18.128], [-6.979, 3.834, 17.506], [-6.94, 1.055, 18.138], [-4.35, 0.078, 17.51], [-4.372, 2.864, 18.16], [-8.275, 0.064, 20.566], [-8.302, 2.844, 19.948], [-5.676, 1.977, 20.616], [-5.646, -0.796, 19.989], [-3.053, 3.797, 20.649], [-3.058, 1.018, 19.981]]}, "structure_relaxed_in_r2scan": {"lattice_angstrom": [[0.0, 5.545, 0.0], [-7.841, 0.0, 0.0], [1.144, -2.397, 39.71]], "species": ["Sc", "Sc", "Sc", "Au", "Au", "Au", "Au", "Au", "Sc", "Ge", "Sc", "Sc", "Si", "Si", "Ge", "Ge", "Ge", "Si", "Ge", "Si", "Si", "Si", "Ge", "Ge", "Si", "Si", "Ge", "Ge", "Si", "Si", "Ge", "Ge", "Si", "Si", "Ge", "Ge", "Si", "Si", "Ge", "Ge", "Si", "Si", "Ge", "Ge", "Si", "Si", "Ge", "Ge", "Si", "Si", "Ge", "Ge", "Ge", "Ge", "Si", "Si", "Si", "Ge", "Ge", "Si", "Sc", "Sc", "Sc", "Sc", "Au", "Ge", "Si", "Au", "Au", "Au", "Sc", "Sc", "Sc", "Sc", "Au", "Sc", "Au", "Sc", "Au", "Sc", "Au", "Sc", "Au", "Sc", "Au"], "cartesian_positions_angstrom": [[-4.606, 3.112, -16.94], [-1.925, 4.79, -16.974], [-7.214, 1.336, -16.885], [-2.091, 1.984, -16.414], [-7.1, 4.118, -16.278], [-4.605, 0.352, -16.285], [-3.256, 4.011, -14.635], [-5.805, 2.195, -14.432], [-0.639, 2.91, -14.074], [-0.806, 5.744, -14.567], [-6.037, 5.039, -13.73], [-3.274, 1.156, -13.78], [-5.895, 2.708, -11.925], [-7.826, 4.124, -11.72], [-2.03, 2.73, -11.754], [-3.969, 4.318, -11.861], [-5.871, 1.392, -9.866], [-7.83, 5.526, -9.843], [-1.967, 1.352, -9.75], [-3.934, 5.533, -9.784], [-5.892, 2.762, -7.875], [-1.951, 2.766, -7.823], [-7.836, 4.164, -7.852], [-3.927, 4.136, -7.841], [-3.923, -0.007, -5.887], [0.003, -0.004, -5.883], [-5.882, 1.385, -5.895], [-1.958, 1.379, -5.87], [-1.96, 2.772, -3.921], [-5.881, 2.772, -3.921], [-3.921, 4.158, -3.921], [0.0, 4.158, -3.921], [0.0, 0.0, -1.96], [-3.921, 0.0, -1.96], [-1.96, 1.386, -1.96], [-5.881, 1.386, -1.96], [-5.881, 2.772, 0.0], [-1.96, 2.772, 0.0], [0.0, 4.158, 0.0], [-3.921, 4.158, 0.0], [-3.921, 0.0, 1.96], [0.0, 0.0, 1.96], [-5.881, 1.386, 1.96], [-1.96, 1.386, 1.96], [-1.96, 2.772, 3.921], [-5.881, 2.772, 3.921], [-3.921, 4.158, 3.921], [0.0, 4.158, 3.921], [-0.004, 0.03, 5.89], [-3.936, 0.018, 5.835], [-1.986, 1.374, 5.858], [-5.888, 1.424, 5.941], [-7.862, 4.196, 7.832], [-3.913, 4.258, 7.81], [-5.886, 2.851, 7.912], [-1.841, 2.698, 7.823], [-4.249, 0.254, 9.737], [-1.083, 1.492, 9.882], [-6.246, 1.779, 10.085], [-0.679, 4.63, 10.137], [-3.4, 3.079, 10.222], [-5.894, 4.839, 11.791], [-0.554, 2.919, 12.192], [-2.779, 0.44, 11.998], [-5.519, 2.049, 12.678], [-3.215, 3.404, 12.909], [-0.412, 0.112, 13.06], [-6.901, 3.889, 14.553], [-1.843, 1.751, 14.674], [-4.365, 0.007, 14.51], [-6.976, 1.119, 15.211], [-1.724, 4.538, 15.264], [-4.408, 2.788, 15.299], [-1.633, 1.922, 17.518], [-1.68, -0.85, 18.093], [-6.889, 3.873, 17.508], [-6.821, 1.089, 18.061], [-4.246, 0.114, 17.46], [-4.26, 2.91, 18.114], [-8.19, 0.056, 20.47], [-8.211, 2.838, 19.93], [-5.621, 2.015, 20.551], [-5.53, -0.752, 19.979], [-2.965, 3.783, 20.586], [-2.986, 1.024, 19.946]]}}, {"contact_face": "(110)", "contact_strains_percent": [0.3, 0.3], "area_angstrom2": 65.2, "formula": "Au24Ge39Sc28Si39", "electron_barrier_eV": 0.5, "hole_barrier_eV": 0.54, "interface_energy_J_per_m2": 0.43, "rough_electron_barriers_at_the_semiconductors_upper_and_lower_faces_from_the_field_in_its_middle_eV": [0.69, 0.3], "k_mesh": [4, 4, 1], "largest_force_eV_per_angstrom": 0.083, "relaxation_settled": true, "thickest_mixed_layer_angstrom": 0.6, "contact_atoms": 52, "contact_atoms_over_3.6_angstrom_from_the_semiconductors": 32, "structure_from_the_learned_potential": {"lattice_angstrom": [[3.921, 5.545, 0.0], [-7.841, 5.545, 0.0], [1.716, -5.301, 40.868]], "species": ["Au", "Sc", "Sc", "Sc", "Au", "Sc", "Au", "Au", "Sc", "Au", "Au", "Au", "Au", "Sc", "Sc", "Sc", "Si", "Sc", "Sc", "Si", "Ge", "Si", "Ge", "Ge", "Ge", "Ge", "Si", "Ge", "Si", "Si", "Si", "Si", "Si", "Ge", "Ge", "Ge", "Si", "Si", "Si", "Ge", "Ge", "Ge", "Si", "Si", "Si", "Ge", "Ge", "Ge", "Si", "Si", "Si", "Ge", "Ge", "Ge", "Si", "Si", "Si", "Ge", "Ge", "Ge", "Si", "Si", "Si", "Ge", "Ge", "Ge", "Si", "Si", "Si", "Ge", "Ge", "Ge", "Si", "Si", "Si", "Ge", "Ge", "Ge", "Ge", "Si", "Ge", "Si", "Ge", "Si", "Si", "Ge", "Ge", "Si", "Si", "Ge", "Ge", "Si", "Si", "Ge", "Sc", "Ge", "Sc", "Si", "Sc", "Sc", "Sc", "Sc", "Au", "Au", "Au", "Au", "Au", "Au", "Au", "Au", "Sc", "Sc", "Sc", "Sc", "Sc", "Au", "Sc", "Au", "Sc", "Au", "Sc", "Au", "Sc", "Au", "Sc", "Au", "Sc", "Au", "Sc", "Au"], "cartesian_positions_angstrom": [[-6.787, 5.97, -17.042], [-0.0, 3.469, -16.922], [2.118, 6.175, -16.931], [-3.68, 6.123, -16.894], [-4.622, 9.041, -16.959], [-1.77, 8.938, -16.842], [-0.782, 6.234, -16.541], [-2.866, 3.295, -16.519], [-5.879, 7.545, -14.89], [1.131, 4.903, -14.706], [-0.998, 1.944, -14.589], [-2.786, 7.417, -14.595], [-4.681, 4.988, -14.543], [-3.733, 10.235, -14.403], [-1.831, 4.712, -14.19], [0.043, 7.557, -14.082], [1.989, 3.609, -12.714], [-4.292, 7.005, -12.174], [0.328, 1.524, -12.105], [-1.914, 8.241, -12.008], [-0.118, 4.618, -11.982], [-1.966, 2.838, -11.964], [-3.936, 4.225, -11.936], [-3.758, 9.857, -11.692], [-1.99, 6.951, -9.873], [-1.919, 1.457, -9.867], [0.013, 5.635, -9.845], [-5.86, 6.942, -9.844], [-3.928, 5.464, -9.78], [-3.896, 11.072, -9.667], [-1.989, 8.297, -7.873], [-5.89, 8.298, -7.874], [-1.911, 2.795, -7.868], [0.033, 4.202, -7.89], [-3.917, 4.1, -7.817], [-3.941, 9.669, -7.751], [-3.926, 5.543, -5.887], [-7.843, 5.562, -5.849], [0.012, 5.549, -5.894], [-1.958, 6.922, -5.894], [-5.882, 6.937, -5.889], [1.969, 6.947, -5.895], [-1.96, 8.317, -3.921], [-5.881, 8.317, -3.921], [-1.96, 2.772, -3.921], [-3.921, 4.158, -3.921], [-3.921, 9.703, -3.921], [0.0, 4.158, -3.921], [-3.921, 5.545, -1.96], [0.0, 0.0, -1.96], [0.0, 5.545, -1.96], [-1.96, 6.931, -1.96], [-5.881, 6.931, -1.96], [1.96, 6.931, -1.96], [-1.96, 8.317, 0.0], [-5.881, 8.317, 0.0], [-1.96, 2.772, 0.0], [-3.921, 4.158, 0.0], [-3.921, 9.703, 0.0], [0.0, 4.158, 0.0], [-3.921, 5.545, 1.96], [-7.841, 5.545, 1.96], [0.0, 5.545, 1.96], [-1.96, 6.931, 1.96], [-5.881, 6.931, 1.96], [1.96, 6.931, 1.96], [-1.96, 8.317, 3.921], [1.96, 2.772, 3.921], [-1.96, 2.772, 3.921], [-3.921, 4.158, 3.921], [-3.921, 9.703, 3.921], [0.0, 4.158, 3.921], [-3.948, 5.526, 5.91], [-7.856, 5.551, 5.842], [0.027, 5.562, 5.894], [-1.963, 6.894, 5.881], [-5.902, 6.931, 5.89], [1.975, 6.974, 5.907], [-3.942, 9.629, 7.718], [-1.91, 2.862, 7.854], [-3.944, 4.112, 7.876], [1.912, 2.772, 7.856], [0.03, 4.263, 7.916], [-1.98, 8.263, 7.854], [-3.964, 10.994, 9.612], [-1.844, 1.508, 9.799], [-5.938, 6.878, 9.776], [-3.992, 5.451, 9.866], [0.122, 5.64, 9.94], [-2.109, 7.041, 9.914], [1.231, 4.729, 12.011], [-5.854, 7.958, 11.971], [-1.733, 2.582, 12.042], [-3.415, 8.278, 12.013], [-1.709, 5.501, 12.075], [-4.528, 4.653, 12.104], [-7.675, 5.684, 12.141], [-0.107, 7.842, 12.62], [-0.018, 3.379, 14.087], [-4.276, 6.57, 14.121], [1.668, 6.395, 14.218], [-2.029, 9.128, 14.233], [-2.948, 3.876, 14.595], [-4.927, 9.347, 14.67], [-1.221, 6.324, 14.703], [-7.09, 6.27, 14.798], [0.78, 4.975, 16.615], [-1.109, 2.284, 16.643], [-3.078, 7.779, 16.641], [-5.022, 5.062, 16.647], [-0.093, 7.849, 16.797], [-5.999, 7.832, 16.862], [-2.101, 5.047, 16.904], [-4.09, 10.566, 16.954], [1.832, 6.403, 19.136], [-3.147, 3.532, 19.299], [-2.112, 9.21, 19.104], [-6.954, 6.482, 19.369], [-0.14, 3.65, 19.128], [-1.043, 6.544, 19.295], [-4.056, 6.422, 19.145], [-5.086, 9.138, 19.396], [-4.069, 10.589, 21.666], [-1.123, 2.275, 21.476], [-0.129, 7.807, 21.716], [-5.072, 4.994, 21.47], [-6.013, 7.794, 21.762], [0.834, 5.032, 21.491], [-2.106, 5.031, 21.487], [-3.058, 7.862, 21.459]]}, "structure_relaxed_in_r2scan": {"lattice_angstrom": [[3.921, 5.545, 0.0], [-7.841, 5.545, 0.0], [1.726, -5.328, 40.735]], "species": ["Au", "Sc", "Sc", "Sc", "Au", "Sc", "Au", "Au", "Sc", "Au", "Au", "Au", "Au", "Sc", "Sc", "Sc", "Si", "Sc", "Sc", "Si", "Ge", "Si", "Ge", "Ge", "Ge", "Ge", "Si", "Ge", "Si", "Si", "Si", "Si", "Si", "Ge", "Ge", "Ge", "Si", "Si", "Si", "Ge", "Ge", "Ge", "Si", "Si", "Si", "Ge", "Ge", "Ge", "Si", "Si", "Si", "Ge", "Ge", "Ge", "Si", "Si", "Si", "Ge", "Ge", "Ge", "Si", "Si", "Si", "Ge", "Ge", "Ge", "Si", "Si", "Si", "Ge", "Ge", "Ge", "Si", "Si", "Si", "Ge", "Ge", "Ge", "Ge", "Si", "Ge", "Si", "Ge", "Si", "Si", "Ge", "Ge", "Si", "Si", "Ge", "Ge", "Si", "Si", "Ge", "Sc", "Ge", "Sc", "Si", "Sc", "Sc", "Sc", "Sc", "Au", "Au", "Au", "Au", "Au", "Au", "Au", "Au", "Sc", "Sc", "Sc", "Sc", "Sc", "Au", "Sc", "Au", "Sc", "Au", "Sc", "Au", "Sc", "Au", "Sc", "Au", "Sc", "Au", "Sc", "Au"], "cartesian_positions_angstrom": [[-6.822, 5.992, -17.033], [-0.02, 3.477, -16.856], [2.105, 6.162, -16.895], [-3.677, 6.136, -16.855], [-4.549, 9.039, -16.958], [-1.761, 8.97, -16.794], [-0.762, 6.272, -16.471], [-2.883, 3.275, -16.459], [-5.858, 7.572, -14.93], [1.114, 4.941, -14.642], [-1.015, 1.945, -14.508], [-2.783, 7.425, -14.527], [-4.667, 5.072, -14.434], [-3.739, 10.267, -14.439], [-1.828, 4.733, -14.233], [0.048, 7.59, -14.081], [2.002, 3.602, -12.721], [-4.298, 7.013, -12.173], [0.345, 1.505, -12.094], [-1.928, 8.242, -11.986], [-0.111, 4.603, -11.99], [-1.931, 2.865, -11.93], [-3.944, 4.19, -11.94], [-3.759, 9.851, -11.706], [-1.986, 6.946, -9.879], [-1.926, 1.453, -9.861], [0.015, 5.609, -9.848], [-5.866, 6.921, -9.827], [-3.933, 5.454, -9.783], [-3.903, 11.061, -9.664], [-1.993, 8.293, -7.874], [-5.889, 8.286, -7.865], [-1.913, 2.787, -7.865], [0.031, 4.194, -7.884], [-3.917, 4.095, -7.824], [-3.95, 9.667, -7.751], [-3.928, 5.537, -5.891], [-7.846, 5.552, -5.85], [0.009, 5.544, -5.896], [-1.96, 6.924, -5.895], [-5.886, 6.932, -5.886], [1.968, 6.944, -5.894], [-1.96, 8.317, -3.921], [-5.881, 8.317, -3.921], [-1.96, 2.772, -3.921], [-3.921, 4.158, -3.921], [-3.921, 9.703, -3.921], [0.0, 4.158, -3.921], [-3.921, 5.545, -1.96], [0.0, 0.0, -1.96], [0.0, 5.545, -1.96], [-1.96, 6.931, -1.96], [-5.881, 6.931, -1.96], [1.96, 6.931, -1.96], [-1.96, 8.317, 0.0], [-5.881, 8.317, 0.0], [-1.96, 2.772, 0.0], [-3.921, 4.158, 0.0], [-3.921, 9.703, 0.0], [0.0, 4.158, 0.0], [-3.921, 5.545, 1.96], [-7.841, 5.545, 1.96], [0.0, 5.545, 1.96], [-1.96, 6.931, 1.96], [-5.881, 6.931, 1.96], [1.96, 6.931, 1.96], [-1.96, 8.317, 3.921], [1.96, 2.772, 3.921], [-1.96, 2.772, 3.921], [-3.921, 4.158, 3.921], [-3.921, 9.703, 3.921], [0.0, 4.158, 3.921], [-3.951, 5.527, 5.908], [-7.854, 5.545, 5.848], [0.028, 5.564, 5.894], [-1.966, 6.893, 5.879], [-5.904, 6.93, 5.888], [1.979, 6.974, 5.903], [-3.948, 9.626, 7.725], [-1.908, 2.87, 7.84], [-3.946, 4.11, 7.869], [1.906, 2.767, 7.853], [0.029, 4.274, 7.913], [-1.984, 8.26, 7.844], [-3.989, 10.984, 9.625], [-1.837, 1.537, 9.798], [-5.948, 6.862, 9.778], [-3.999, 5.445, 9.858], [0.137, 5.681, 9.922], [-2.126, 7.039, 9.92], [1.203, 4.718, 11.992], [-5.821, 7.97, 11.96], [-1.718, 2.587, 12.039], [-3.362, 8.238, 11.997], [-1.665, 5.502, 12.094], [-4.485, 4.639, 12.122], [-7.625, 5.667, 12.157], [-0.103, 7.819, 12.645], [-0.014, 3.383, 14.1], [-4.268, 6.572, 14.154], [1.672, 6.39, 14.2], [-2.007, 9.129, 14.243], [-2.96, 3.9, 14.561], [-4.911, 9.364, 14.642], [-1.227, 6.309, 14.733], [-7.096, 6.269, 14.805], [0.78, 4.982, 16.595], [-1.082, 2.296, 16.644], [-3.052, 7.791, 16.632], [-5.022, 5.068, 16.633], [-0.081, 7.854, 16.766], [-5.991, 7.832, 16.857], [-2.109, 5.039, 16.938], [-4.105, 10.558, 16.935], [1.83, 6.399, 19.133], [-3.168, 3.482, 19.257], [-2.113, 9.216, 19.074], [-6.953, 6.496, 19.336], [-0.144, 3.643, 19.12], [-1.032, 6.569, 19.215], [-4.066, 6.428, 19.139], [-5.113, 9.11, 19.372], [-4.076, 10.585, 21.595], [-1.124, 2.296, 21.465], [-0.128, 7.812, 21.652], [-5.101, 4.982, 21.442], [-6.013, 7.787, 21.699], [0.819, 5.028, 21.473], [-2.112, 5.041, 21.379], [-3.037, 7.882, 21.433]]}}, {"contact_face": "(100)", "contact_strains_percent": [0.3, -5.4], "area_angstrom2": 65.2, "formula": "Au24Ge39Sc32Si36", "electron_barrier_eV": 0.43, "hole_barrier_eV": 0.61, "interface_energy_J_per_m2": 0.34, "rough_electron_barriers_at_the_semiconductors_upper_and_lower_faces_from_the_field_in_its_middle_eV": [0.3, 0.55], "depth_of_the_deepest_atom_whose_bonding_differs_from_the_bulks_angstrom": 4.0, "k_mesh": [4, 4, 1], "largest_force_eV_per_angstrom": 0.044, "relaxation_settled": true, "thickest_mixed_layer_angstrom": 3.7, "contact_atoms": 56, "contact_atoms_over_3.6_angstrom_from_the_semiconductors": 34, "structure_from_the_learned_potential": {"lattice_angstrom": [[3.921, 5.545, 0.0], [-7.841, 5.545, 0.0], [1.823, -3.091, 40.391]], "species": ["Au", "Au", "Au", "Au", "Au", "Au", "Ge", "Sc", "Sc", "Sc", "Sc", "Sc", "Si", "Ge", "Ge", "Si", "Si", "Sc", "Ge", "Si", "Ge", "Sc", "Si", "Ge", "Si", "Si", "Ge", "Ge", "Si", "Si", "Si", "Ge", "Ge", "Ge", "Si", "Si", "Si", "Ge", "Ge", "Ge", "Si", "Si", "Si", "Ge", "Ge", "Ge", "Si", "Si", "Si", "Ge", "Ge", "Ge", "Si", "Si", "Si", "Ge", "Ge", "Ge", "Si", "Si", "Si", "Ge", "Ge", "Ge", "Si", "Si", "Si", "Ge", "Ge", "Ge", "Si", "Ge", "Ge", "Si", "Ge", "Si", "Ge", "Si", "Si", "Ge", "Ge", "Si", "Sc", "Si", "Si", "Ge", "Ge", "Ge", "Ge", "Sc", "Sc", "Sc", "Sc", "Sc", "Sc", "Au", "Au", "Au", "Au", "Au", "Au", "Sc", "Sc", "Sc", "Sc", "Sc", "Sc", "Au", "Au", "Au", "Au", "Au", "Au", "Sc", "Sc", "Sc", "Sc", "Sc", "Sc", "Au", "Au", "Au", "Au", "Au", "Au", "Sc", "Sc", "Sc", "Sc", "Sc", "Sc"], "cartesian_positions_angstrom": [[-4.183, 9.828, -14.51], [-5.802, 7.34, -14.436], [1.26, 6.325, -14.236], [-3.244, 5.487, -14.186], [-1.429, 7.801, -14.231], [-1.018, 3.333, -13.993], [-5.68, 4.626, -12.941], [1.402, 3.828, -12.603], [0.209, 0.824, -12.463], [-3.653, 8.009, -12.252], [-3.421, 3.409, -12.188], [-1.138, 5.757, -12.064], [1.575, 6.434, -11.794], [-0.844, 3.19, -11.164], [-5.548, 7.157, -10.31], [-3.602, 5.436, -10.174], [2.996, 4.604, -10.693], [-6.087, 4.479, -10.108], [-2.123, 7.307, -9.961], [0.709, 4.887, -9.989], [0.431, 7.34, -9.841], [-0.319, 1.259, -9.222], [-5.808, 8.169, -7.957], [-3.921, 4.345, -7.894], [-2.092, 2.79, -7.886], [-1.976, 8.391, -7.792], [-3.97, 9.767, -7.871], [0.057, 4.019, -7.826], [-3.915, 5.571, -5.866], [-7.853, 5.55, -5.881], [0.03, 5.505, -5.917], [-1.928, 6.915, -5.881], [-5.868, 6.917, -5.893], [1.948, 6.952, -5.898], [-1.96, 8.317, -3.921], [-5.881, 8.317, -3.921], [-1.96, 2.772, -3.921], [-3.921, 4.158, -3.921], [-3.921, 9.703, -3.921], [0.0, 4.158, -3.921], [-3.921, 5.545, -1.96], [0.0, 0.0, -1.96], [0.0, 5.545, -1.96], [-1.96, 6.931, -1.96], [-5.881, 6.931, -1.96], [1.96, 6.931, -1.96], [-1.96, 8.317, 0.0], [-5.881, 8.317, 0.0], [-1.96, 2.772, 0.0], [-3.921, 4.158, 0.0], [-3.921, 9.703, 0.0], [0.0, 4.158, 0.0], [-3.921, 5.545, 1.96], [-7.841, 5.545, 1.96], [0.0, 5.545, 1.96], [-1.96, 6.931, 1.96], [-5.881, 6.931, 1.96], [1.96, 6.931, 1.96], [-1.96, 8.317, 3.921], [1.96, 2.772, 3.921], [-1.96, 2.772, 3.921], [-3.921, 4.158, 3.921], [-3.921, 9.703, 3.921], [0.0, 4.158, 3.921], [-3.94, 5.518, 5.893], [-7.823, 5.558, 5.894], [-0.007, 5.558, 5.878], [-1.99, 6.918, 5.898], [-5.863, 6.935, 5.863], [1.965, 6.93, 5.885], [-5.85, 8.373, 7.773], [-3.969, 4.104, 7.841], [0.01, 4.162, 7.824], [-1.97, 2.797, 7.823], [-3.894, 9.739, 7.886], [-1.991, 8.244, 7.922], [-5.843, 6.964, 9.675], [0.068, 5.49, 9.816], [-3.986, 5.393, 9.852], [-1.988, 1.491, 9.822], [-1.966, 6.718, 9.86], [-0.002, 0.129, 9.868], [-3.671, 8.613, 10.925], [1.724, 2.501, 11.883], [-1.98, 2.826, 11.861], [0.047, 4.33, 11.919], [-4.031, 4.3, 12.046], [-7.353, 5.436, 12.288], [-2.214, 6.889, 12.498], [2.211, 4.462, 13.741], [-4.691, 6.605, 13.802], [0.265, 7.231, 13.779], [-0.105, 1.94, 13.86], [-2.296, 9.196, 13.896], [-1.914, 4.621, 14.005], [-2.11, 6.927, 15.712], [0.344, 5.183, 15.795], [-4.201, 3.927, 15.821], [-6.698, 5.72, 15.745], [-4.508, 8.658, 15.84], [-1.83, 2.22, 15.928], [0.781, 2.673, 17.101], [-4.469, 6.33, 17.346], [-1.881, 4.54, 17.404], [2.732, 5.448, 17.356], [-2.494, 9.143, 17.635], [0.024, 7.266, 17.665], [0.416, 4.77, 19.057], [-4.944, 8.563, 19.097], [-2.332, 6.738, 19.257], [-1.389, 2.286, 19.091], [-6.729, 6.08, 19.173], [-4.067, 4.179, 19.22], [0.73, 2.706, 21.053], [-4.501, 6.378, 21.016], [-1.827, 4.508, 20.956], [2.671, 5.446, 20.763], [-2.509, 9.139, 20.89], [0.105, 7.276, 20.917], [0.527, 5.094, 22.73], [-4.742, 8.816, 22.626], [-2.111, 6.954, 22.734], [-1.618, 2.092, 22.706], [-6.893, 5.831, 22.566], [-4.167, 3.927, 22.715], [0.795, 2.542, 24.543], [-4.547, 6.412, 24.337], [-1.771, 4.494, 24.256], [2.695, 5.46, 24.477], [-2.518, 9.237, 24.471], [0.114, 7.297, 24.605]]}, "structure_relaxed_in_r2scan": {"lattice_angstrom": [[3.921, 5.545, 0.0], [-7.841, 5.545, 0.0], [1.872, -3.031, 40.285]], "species": ["Au", "Au", "Au", "Au", "Au", "Au", "Ge", "Sc", "Sc", "Sc", "Sc", "Sc", "Si", "Ge", "Ge", "Si", "Si", "Sc", "Ge", "Si", "Ge", "Sc", "Si", "Ge", "Si", "Si", "Ge", "Ge", "Si", "Si", "Si", "Ge", "Ge", "Ge", "Si", "Si", "Si", "Ge", "Ge", "Ge", "Si", "Si", "Si", "Ge", "Ge", "Ge", "Si", "Si", "Si", "Ge", "Ge", "Ge", "Si", "Si", "Si", "Ge", "Ge", "Ge", "Si", "Si", "Si", "Ge", "Ge", "Ge", "Si", "Si", "Si", "Ge", "Ge", "Ge", "Si", "Ge", "Ge", "Si", "Ge", "Si", "Ge", "Si", "Si", "Ge", "Ge", "Si", "Sc", "Si", "Si", "Ge", "Ge", "Ge", "Ge", "Sc", "Sc", "Sc", "Sc", "Sc", "Sc", "Au", "Au", "Au", "Au", "Au", "Au", "Sc", "Sc", "Sc", "Sc", "Sc", "Sc", "Au", "Au", "Au", "Au", "Au", "Au", "Sc", "Sc", "Sc", "Sc", "Sc", "Sc", "Au", "Au", "Au", "Au", "Au", "Au", "Sc", "Sc", "Sc", "Sc", "Sc", "Sc"], "cartesian_positions_angstrom": [[-4.181, 9.78, -14.489], [-5.781, 7.25, -14.41], [1.246, 6.257, -14.317], [-3.309, 5.451, -14.213], [-1.484, 7.787, -14.258], [-1.183, 3.3, -13.896], [-5.782, 4.586, -13.025], [1.283, 3.801, -12.777], [0.142, 0.826, -12.427], [-3.794, 7.79, -12.224], [-3.525, 3.416, -12.153], [-1.197, 5.739, -12.121], [1.471, 6.383, -11.884], [-0.9, 3.163, -11.136], [-5.698, 7.12, -10.142], [-3.692, 5.416, -10.137], [2.926, 4.37, -10.822], [-6.21, 4.442, -10.147], [-2.125, 7.242, -9.917], [0.69, 4.841, -10.071], [0.406, 7.298, -9.899], [-0.715, 1.04, -9.337], [-5.775, 8.222, -7.902], [-3.894, 4.331, -7.892], [-2.025, 2.825, -7.852], [-1.958, 8.408, -7.774], [-3.927, 9.797, -7.83], [0.083, 4.056, -7.841], [-3.9, 5.579, -5.859], [-7.829, 5.566, -5.846], [0.058, 5.526, -5.911], [-1.908, 6.918, -5.878], [-5.855, 6.925, -5.882], [1.967, 6.969, -5.882], [-1.96, 8.317, -3.921], [-5.881, 8.317, -3.921], [-1.96, 2.772, -3.921], [-3.921, 4.158, -3.921], [-3.921, 9.703, -3.921], [0.0, 4.158, -3.921], [-3.921, 5.545, -1.96], [0.0, 0.0, -1.96], [0.0, 5.545, -1.96], [-1.96, 6.931, -1.96], [-5.881, 6.931, -1.96], [1.96, 6.931, -1.96], [-1.96, 8.317, 0.0], [-5.881, 8.317, 0.0], [-1.96, 2.772, 0.0], [-3.921, 4.158, 0.0], [-3.921, 9.703, 0.0], [0.0, 4.158, 0.0], [-3.921, 5.545, 1.96], [-7.841, 5.545, 1.96], [0.0, 5.545, 1.96], [-1.96, 6.931, 1.96], [-5.881, 6.931, 1.96], [1.96, 6.931, 1.96], [-1.96, 8.317, 3.921], [1.96, 2.772, 3.921], [-1.96, 2.772, 3.921], [-3.921, 4.158, 3.921], [-3.921, 9.703, 3.921], [0.0, 4.158, 3.921], [-3.945, 5.516, 5.892], [-7.828, 5.562, 5.892], [-0.01, 5.55, 5.885], [-1.995, 6.918, 5.896], [-5.862, 6.939, 5.868], [1.957, 6.933, 5.887], [-5.853, 8.363, 7.789], [-3.976, 4.109, 7.84], [0.006, 4.158, 7.833], [-1.98, 2.795, 7.824], [-3.9, 9.743, 7.887], [-1.986, 8.237, 7.916], [-5.842, 6.955, 9.708], [0.048, 5.483, 9.822], [-3.974, 5.382, 9.856], [-2.019, 1.498, 9.817], [-1.97, 6.726, 9.865], [-0.02, 0.172, 9.848], [-3.712, 8.593, 10.871], [1.729, 2.492, 11.93], [-1.984, 2.801, 11.867], [0.036, 4.304, 11.929], [-4.038, 4.264, 12.04], [-7.434, 5.404, 12.25], [-2.23, 6.93, 12.513], [2.181, 4.419, 13.793], [-4.695, 6.621, 13.849], [0.237, 7.243, 13.765], [-0.096, 1.884, 13.865], [-2.309, 9.255, 13.902], [-1.924, 4.634, 14.018], [-2.083, 6.953, 15.652], [0.339, 5.234, 15.807], [-4.208, 3.86, 15.822], [-6.667, 5.684, 15.785], [-4.442, 8.667, 15.858], [-1.814, 2.238, 15.903], [0.804, 2.662, 17.094], [-4.431, 6.311, 17.338], [-1.872, 4.552, 17.404], [2.74, 5.434, 17.377], [-2.458, 9.135, 17.667], [0.057, 7.261, 17.676], [0.435, 4.726, 18.991], [-4.921, 8.536, 19.057], [-2.344, 6.728, 19.28], [-1.361, 2.311, 19.053], [-6.717, 6.097, 19.142], [-4.02, 4.2, 19.234], [0.77, 2.708, 20.996], [-4.509, 6.38, 20.992], [-1.789, 4.506, 20.917], [2.673, 5.442, 20.706], [-2.512, 9.145, 20.833], [0.106, 7.265, 20.852], [0.572, 5.087, 22.675], [-4.705, 8.856, 22.641], [-2.12, 7.001, 22.657], [-1.602, 2.085, 22.637], [-6.914, 5.826, 22.456], [-4.147, 3.918, 22.604], [0.79, 2.547, 24.423], [-4.501, 6.393, 24.201], [-1.759, 4.518, 24.115], [2.704, 5.487, 24.398], [-2.47, 9.274, 24.389], [0.13, 7.315, 24.409]]}}], "notes_on_the_results": {"notes": ["in 2 of its 3 cells the two crystals have mixed, so the interface isn't abrupt: the barrier there is that of the mixed layer found, and not of the contact's own crystal and face, and the interface energy includes the heat of that reaction, as far as this thin cell and short search let it go", "the search could add or remove atoms at the chemical potentials given, as if from a reservoir, and the interface energy includes what that gained; had the two crystals been their only source, with pure elements left over, the same cells would give 0.80 J/m², or less if those elements reacted in turn"]}, "run_times": ["structure search with the learned potential PET-MAD, 3 runs (85 to 131 atoms): 331 to 678 s each on 16 vCPUs (AMD EPYC).", "r²SCAN relaxation in our DFT code, 3 runs (85 to 131 atoms): 140 to 206 s each on 16 vCPUs (AMD EPYC).", "r²SCAN single point in our DFT code (85 atoms): 260 s on 16 vCPUs (AMD EPYC).", "r²SCAN single point in our DFT code, 2 runs (130 to 131 atoms): 167 to 168 s each on 16 vCPUs (AMD EPYC)."]}